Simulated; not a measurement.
{"formula": "Ba2(TeO2)(TeO3)", "space_group": "Pm", "property": "elastic stiffness", "method": {"name": "r²SCAN, from the stresses under strains of about 1% with the atoms relaxed, at 0 K", "program": "dft", "known_error": "In our tests of r²SCAN on semiconductors and insulators without moments, the bulk modulus was typically 6% from the measured one (167 crystals), and the shear modulus 4%, mostly too high (57)."}, "notes": ["The constants are the independent ones, in Voigt's notation, with x along a and y in the plane of a and b.", "The first three moduli are a polycrystal's, as Hill's means of Reuss's and Voigt's bounds, and they give the sound speeds and the Debye temperature. The hydrostatic bulk modulus is a single crystal's, in the limit of zero pressure. The minimum conductivity is Cahill's estimate of what vibrations alone would carry in the same solid fully disordered, at high temperature, and isn't the crystal's.", "An elastically stable crystal can still have unstable vibrations.", "The values leave out spin–orbit coupling."], "structure": {"cell": {"a": 4.557, "b": 5.973, "c": 7.169, "beta": 107.08}, "sites": [["Ba", "1a", 0, 0, 0], ["Ba", "1b", 0.3273, 0.5, 0.6427], ["Te", "1a", 0.7165, 0, 0.4633], ["Te", "1b", 0.604, 0.5, 0.1764], ["O", "1a", 0.2917, 0, 0.4289], ["O", "2c", 0.4915, 0.2592, 0.9894], ["O", "2c", 0.8311, 0.2358, 0.642]], "relaxed_in": "r²SCAN", "starting_structure": "a calculated one from the Alexandria database"}, "values": {"bulk_modulus_GPa": 44.9, "shear_modulus_GPa": 18.5, "young_modulus_GPa": 48.8, "poisson_ratio": 0.32, "elastically_stable": true, "elastic_constants_GPa": {"C11": 84.0, "C12": 41.8, "C13": 24.2, "C22": 87.7, "C23": 23.4, "C33": 65.4, "C44": 15.0, "C55": 14.7, "C66": 19.4, "C15": 3.4, "C25": 0.1, "C35": 4.0, "C46": 5.9}, "density_g_per_cm3": 5.43, "hydrostatic_bulk_modulus_GPa": 43.7, "bulk_modulus_bounds_GPa": [43.7, 46.2], "shear_modulus_bounds_GPa": [17.3, 19.7], "universal_anisotropy_index": 0.73, "bulk_over_shear_modulus": 2.43, "young_moduli_along_x_y_z_GPa": [60.8, 64.4, 55.8], "linear_compressibilities_along_x_y_z_per_TPa": [6.09, 5.47, 11.4], "longitudinal_sound_speed_km_per_s": 3.58, "transverse_sound_speed_km_per_s": 1.85, "mean_sound_speed_km_per_s": 2.07, "debye_temperature_K": 224, "minimum_lattice_thermal_conductivity_W_per_m_K": 0.54}, "ground_state": {"method": "r²SCAN", "program": "dft", "energy_above_hull_meV_per_atom": 83, "magnetic_order": "none"}, "notes_on_the_results": {"notes": ["The remaining notes are on the crystal's structure and ground state.", "The crystal's relaxation began in space group P1 with 9 atoms in the primitive cell, and ended within 0.03 Å of the higher symmetry of space group Pm.", "At its size, the gap in r²SCAN is typically 20 to 40% too narrow, by our tests, and can be under half the real one."]}, "run_times": {"this_property": ["r²SCAN relaxation in a fixed cell for the elastic constants, 13 runs (9 atoms, 320 k-points): from 19 s (1 step) to 74 s (6 steps) on 16 vCPUs (AMD EPYC), summing to 9.3 min.", "r²SCAN single point for the elastic constants (9 atoms, 320 k-points): 12 s on 16 vCPUs (AMD EPYC).", "Together these used 2.5 vCPU-hours."]}}